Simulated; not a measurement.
{"formula": "Mg2FePt5", "space_group": "Pbam", "property": "magnetic ground state among collinear orders", "method": {"name": "r²SCAN", "program": "dft", "known_error": "On metals of V to Ni other than oxides and halides in our tests, it told rightly whether a magnet has a net moment or is an antiferromagnet in 82 of 96, made strong magnets' net moments 14% too large on average, and gave moments to 13 of 22 that have no magnetic order. Its competing phases and elements may have used any of our builds. Put on one zero, their energies agreed within 0.13 meV per atom in nine of ten, but about one magnetic run in fifty ended in another state."}, "notes": ["The moments are spins alone, and a site's is that within a sphere whose radius is about 0.4 of its atom's shortest bond.", "A label such as Pt2 counts that element's sites, in the structure's order.", "The values with spin–orbit coupling rest on a further run, with no atom moved and the spins started along c. All the others leave it out.", "r²SCAN puts the magnetic metals Cr, Fe and Co too low in energy beside many of their compounds, so one that has been made can seem unstable, most of all where that element is among its competing phases.", "Plain r²SCAN's moments in the antiferromagnetic metals that we tested were about right where the measured ones are large, but 1 to 2 μB too high where those are about 2 μB or less. Plain r²SCAN also gives moments, small or large, to many metals that have no magnetic order."], "caution": "Some of these results are doubtful; see the notes after them.", "structure": {"cell": {"a": 5.48, "b": 10.872, "c": 4.017}, "sites": [["Mg", "4g", 0.2032, 0.3631, 0], ["Fe", "2b", 0, 0, 0.5], ["Pt", "2d", 0, 0.5, 0.5], ["Pt", "4g", 0.2104, 0.1104, 0], ["Pt", "4h", 0.0434, 0.7585, 0.5]], "relaxed_in": "r²SCAN", "starting_structure": "a guess, made by putting other elements into another crystal's structure, and relaxing or resizing it with learned potentials"}, "values": {"magnetic_order": "antiferromagnetic", "kind_of_order_is_decided_in_this_method": true, "net_moment_μB_per_formula_unit": 0.0, "site_moments_μB": {"Fe": [3.48, -3.48], "Pt2": [0.21, -0.21, 0.09, -0.09], "Pt3": [0.15, -0.15, 0.08, -0.08]}, "with_spin_orbit": {"sizes_of_spin_moments_μB": {"Fe": 3.46, "Pt": {"from": 0.02, "to": 0.2}}}, "without_it_on_the_same_k_points": {"sizes_of_spin_moments_μB": {"Fe": 3.48, "Pt": {"from": 0.03, "to": 0.22}}}, "list_of_orders": [{"order": "the ground state's order (spins opposed in none of the Fe–Fe pairs at 4.03 Å, all at 5.48 Å and half at 6.08 Å)", "energy_meV_per_magnetic_atom": -37}, {"order": "spins opposed in all of the Fe–Fe pairs at 4.03 Å, all at 5.48 Å and half at 6.08 Å", "energy_meV_per_magnetic_atom": -33}, {"order": "spins opposed in none of the Fe–Fe pairs at 4.03 Å, none at 5.48 Å and half at 6.08 Å", "energy_meV_per_magnetic_atom": -13.5}, {"order": "spins opposed in none of the Fe–Fe pairs at 4.03 Å, none at 5.48 Å and all at 6.08 Å", "energy_meV_per_magnetic_atom": -8.1}, {"order": "parallel spins", "energy_meV_per_magnetic_atom": 0}]}, "ground_state": {"method": "r²SCAN", "program": "dft", "energy_above_hull_meV_per_atom": 2}, "notes_on_the_results": {"notes": ["By their coarse meshes of k-points, the list's energies can be several meV off.", "Spins are parallel out to 4.02 Å, and opposed in all of the Fe–Fe pairs at 5.48 Å and in half at 6.09 Å. The spins form (100) layers 2.7 Å apart, two up and two down.", "This is the lowest state found from nine collinear starts. The list's distances and energies, per Fe, are from rougher runs with fewer k-points, on the structure relaxed from parallel spins. With the two compared states relaxed and with the full k-points, this state lies 39 meV per Fe below parallel spins. The list leaves out further states, from +25 up."]}}